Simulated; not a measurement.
{"formula": "ZnO", "space_group": "P6_3mc", "property": "point defect", "of": {"defect": "Fe on Zn's site"}, "method": {"name": "HSE06 supercell at one k-point, with the atoms relaxed from where r²SCAN left them after a search in PBEsol, and corrected for its size", "program": "VASP 6.6.1, with our DFT code for the band gap and the permittivities, and pydefect 0.10.1 for the correction", "known_error": "Twelve levels of V to Ni in five semiconductors, none an oxide or halide, lay 0.2 eV too near the valence band on average and up to 0.75; those tests had no relaxation in the hybrid. This method failed a later check on 3d metals on a host atom's site, though it would have passed without the cases in Ge. It missed 10 of 29 measured levels, and we allowed at most a fifth. With each missed one put at a band edge, it was off by 22% of the gap on average, and a guess of mid-gap by 22%. That leaves out 16 more, which it hadn't settled or hadn't been run for. Of the 14 in hosts other than Ge it missed 1, and was off by 9%, against that guess's 22%."}, "notes": ["Charges from +2 to −2 were calculated, in a supercell of 72 atoms whose images lie 9.7 Å apart. There, at one mean-value k-point, away from Γ, VASP relaxed 26 defect structures with PBEsol, and then, with r²SCAN, the best at each charge that the defect held. A relaxation stops, often at its first step in the second functional, once it is predicted to gain under 4 meV more in the first or 8 meV in the second, and that gain is counted. One that runs out of steps may have up to 50 meV left. The size correction (after Kumagai and Oba) uses a static permittivity of 8.8 to 9.7 by axis.", "Where Fe has a partly filled d or f shell, its levels are less sure, since its starting structures and spins are r²SCAN's, and a hybrid too can misplace such a shell.", "An electron that might trap itself beside it wasn't sought. Only the nearest neighbours are listed, so longer bonds may be left out.", "The remaining notes are on the crystal's structure and ground state.", "The gap of an oxide of Zn, Cd, In or tetravalent Sn in r²SCAN is often half the real one."], "caution": "Some of these results are doubtful; see the notes after them.", "structure": {"cell": {"a": 3.235, "c": 5.212}, "sites": [["Zn", "2b", "1/3", "2/3", 0], ["O", "2b", "1/3", "2/3", 0.3795]], "relaxed_in": "r²SCAN", "starting_structure": "a measured one from the Crystallography Open Database"}, "values": {"stable_charges": null, "transition_levels": null}, "ground_state": {"method": "r²SCAN", "program": "our DFT code", "energy_above_hull_meV_per_atom": 0, "magnetic_order": "none"}, "notes_on_the_results": {"notes": ["The defect's levels aren't settled, since at a charge of 0 a run didn't finish or didn't settle. The study goes on without counting those runs of the defect, so none of the numbers below is settled. That leaves no calculated state at a charge of 0, though one there may be stable. It may lie far lower, so any formation energy below may be far too high, and any charge beyond those that were calculated is a guess.", "VASP then relaxed the perfect cell and three of the defect's structures in HSE06, on the same lattice. The perfect cell's atoms hardly moved. The valence-band top is the perfect cell's highest level, moved by r²SCAN's step from its k-point to the true top, and the gap of 2.5 eV is HSE06's by our DFT code.", "As the Fermi level rises through the gap, the defect's charge goes from +1 to 0. (+1/0) isn't settled: at a charge of 0, a state that holds its electron may be missing. It isn't known whether the defect can turn negative.", "Counting from the valence-band top, the study from r²SCAN's energies, in the same gap, has (+1/0) not settled.", "At a charge of +1, with five unpaired electrons and 86% of the atoms' spin on one Fe, it has 4 O at 1.89 Å, where Zn had 4 O at 1.97 Å.", "In HSE06 some of the charge is in a band at a charge of −2, so that state is left out.", "The defect's own relaxation in HSE06 gained 0.08 eV at +2 and 0.01 eV at +1."]}, "run_times": {"this_property": ["Our DFT code, r²SCAN single point (4 atoms, 245 k-points): 4 s on 4 vCPUs (Intel Xeon Platinum 8488C).", "Our DFT code, HSE06 single point with band energies (4 atoms, 405 k-points, bands at 1 k-point): 16 s on 16 vCPUs (AMD EPYC).", "Our DFT code, r²SCAN single point with band energies (4 atoms, 486 k-points, bands at 4 k-points): 6 s on 4 vCPUs (Intel Xeon Platinum 8488C).", "Our DFT code, r²SCAN DFPT Γ-point phonons, permittivity and Born charges with their ground state (4 atoms, 600 k-points, 600-point k-mesh for the density and further k-points of its own for the field's response): 44 s on 4 vCPUs (Intel Xeon).", "pydefect, finite-size charge corrections, 30 runs: 2 to 3 s each on 4 vCPUs, summing to 71 s.", "Its runs, timed or not, include those on the perfect crystal, and the semilocal search for the defect's structures."]}}